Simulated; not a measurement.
{"series": "The resistivity of foreign atoms on the V site of Al3V", "what_changes": "the foreign element", "about": "These values are gathered from the members' own records, and the series may have further members that aren't given here. A pair of members is compared in the methods that have both. The methods disagree on it if two put it in opposite orders, each by more than any stated margin, and it's otherwise too close to tell if one is within that margin. Signs are counted likewise. A percentage is null where the mean size is within the margin. Agreement between methods doesn't show that they're right.", "quantities": [{"quantity": "the added resistivity in the dilute limit, in µΩ·cm per at.%, as a mean over directions", "methods_and_checks": ["The cold residual resistivity of a lone relaxed defect, by plane-wave PAW DFT, with no spin–orbit coupling. This method passed its lab check on elemental metals. The main method differed from the measured residual resistivities of 67 solutes and vacancies, in 12 elemental metals, by 30% on average, where our limit for passing is 35%. The 6 vacancies were off by a factor of 1.6 on average (5 too high), and the 12 solutes in cobalt by a factor of 1.6 on average (11 too low). The worst was a magnetic solute, too low by a factor of 4.9 in r²SCAN, but within a quarter in three other functionals. The main method differed from 6 less certain values, among them Ru's only two, by a factor of 2.3 on average. We found no measurement for Rh, Ir or a compound."], "members": [{"member": "C beside a vacancy on the V site", "note": "Its final runs have a smearing of 0.03 eV, in place of our usual 0.1, unless this note says otherwise. Defects add very much in this crystal, as they do in semimetals. The value is only the slope at vanishing concentration, with the pure, cold crystal's Fermi level. A whole at.% would shift and blur the bands, and may add far less, as it may at room temperature. The small cell's value is 17% lower, so the large one's may not have converged. In r²SCAN it lies 0.6 eV above two separate defects, C between the sites and a vacancy on the V site, so it's probably only metastable against parting into those.", "r²SCAN": 731.0, "PBEsol": 392.0, "RPBE": 460.0, "LAK": 840.0}, {"member": "N bound to a vacancy on the V site", "note": "Its final runs have a smearing of 0.03 eV, in place of our usual 0.1, unless this note says otherwise. Defects add very much in this crystal, as they do in semimetals. The value is only the slope at vanishing concentration, with the pure, cold crystal's Fermi level. A whole at.% would shift and blur the bands, and may add far less, as it may at room temperature.", "r²SCAN": 158.0, "PBEsol": 139.0, "RPBE": 164.0, "LAK": 179.0}, {"member": "O bound to a vacancy on the V site", "note": "Its final runs have a smearing of 0.03 eV, in place of our usual 0.1, unless this note says otherwise. Defects add very much in this crystal, as they do in semimetals. The value is only the slope at vanishing concentration, with the pure, cold crystal's Fermi level. A whole at.% would shift and blur the bands, and may add far less, as it may at room temperature.", "r²SCAN": 134.0, "PBEsol": 106.0, "RPBE": 127.0, "LAK": 156.0}, {"member": "Cl bound to a vacancy on the V site", "note": "Its final runs have a smearing of 0.03 eV, in place of our usual 0.1, unless this note says otherwise. Defects add very much in this crystal, as they do in semimetals. The value is only the slope at vanishing concentration, with the pure, cold crystal's Fermi level. A whole at.% would shift and blur the bands, and may add far less, as it may at room temperature.", "r²SCAN": 169.0, "PBEsol": 123.0, "RPBE": 141.0, "LAK": 195.0}], "agreement": {"margin": 0.1, "all methods": {"on_each_member's_sign": {"agree": 4, "disagree": 0}, "on_each_pair's_order": {"agree": 5, "disagree": 1}}, "PBEsol against r²SCAN": {"on_each_member's_sign": {"agree": 4, "disagree": 0}, "on_each_pair's_order": {"agree": 5, "disagree": 1}, "mean_difference": -108.0, "mean_absolute_difference_as_percent_of_the_mean_size": 36.2, "mean_absolute_difference_in_changes_between_members_as_percent_of_their_mean_size": 54.3}, "RPBE against r²SCAN": {"on_each_member's_sign": {"agree": 4, "disagree": 0}, "on_each_pair's_order": {"agree": 5, "disagree": 1}, "mean_difference": -75.0, "mean_absolute_difference_as_percent_of_the_mean_size": 26.2, "mean_absolute_difference_in_changes_between_members_as_percent_of_their_mean_size": 47.3}, "LAK against r²SCAN": {"on_each_member's_sign": {"agree": 4, "disagree": 0}, "on_each_pair's_order": {"agree": 6, "disagree": 0}, "mean_difference": 44.5, "mean_absolute_difference_as_percent_of_the_mean_size": 14.9, "mean_absolute_difference_in_changes_between_members_as_percent_of_their_mean_size": 14.9}}}]}